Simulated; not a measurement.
{"formula": "Li2HgO2", "space_group": "I4/mmm", "property": "band gap", "method": {"name": "HSE06, without phonons or spin–orbit coupling, but for the values that name the coupling", "program": "dft", "known_error": "In our tests on 150 semiconductors to which it gave 1 to 4 eV, HSE06 missed the measured gap by 0.3 eV on average, and was up to about 1 eV too narrow in ionic ones."}, "notes": ["HSE06's band edges were sought on its k-mesh, at points where the ground state's bands lie at or near their edges, and where its own levels pointed to a narrower gap. So a place that symmetry doesn't fix is usually taken from those bands, and is only rough.", "The change that spin–orbit coupling makes to the gap is from HSE06 made self-consistent with it.", "Coordinates of k are in the reciprocal axes of the conventional cell."], "values": {"band_gap_eV": 2.16, "gap_type": "indirect", "valence_top_at": "near k = (0.36, 0, 1)", "conduction_bottom_at": "near k = (0.53, 0, 0)", "least_direct_gap_eV": 2.2, "least_direct_gap_at": "near k = (0.53, 0, 0)", "band_gap_with_spin_orbit_eV": 2.12, "least_direct_gap_with_spin_orbit_eV": 2.16}, "structure": {"cell": {"a": 3.033, "c": 12.555}, "sites": [["Li", "4e", 0, 0, 0.3116], ["Hg", "2a", 0, 0, 0], ["O", "4e", 0, 0, 0.1579]], "relaxed_in": "r²SCAN", "starting_structure": "a calculated one from the Materials Project"}, "ground_state": {"method": "r²SCAN", "program": "dft", "energy_above_hull_meV_per_atom": 121, "band_gap_eV": 1.38, "band_gap_with_spin_orbit_eV": 1.34, "magnetic_order": "none"}, "notes_on_the_results": {"notes": ["At their nearest, the two edges' k-points lie 0.24 Å⁻¹ apart.", "The remaining notes are on the crystal's structure and ground state.", "The crystal lies 121 meV per atom above another structure of this formula, one from our own calculations in space group I4/mmm too but with its atoms arranged differently."]}, "run_times": {"this_property": ["HSE06 single point with band energies, 2 runs (5 atoms): 5 s (243 k-points, bands at 5 k-points) and 6 s (64 k-points, bands at 2 k-points) on 16 vCPUs.", "HSE06+SOC single point with band energies (5 atoms, 64 k-points, bands at 2 k-points): 11 s on 16 vCPUs (AMD EPYC).", "Together these used 5.9 vCPU-minutes."]}}